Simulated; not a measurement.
{"formula": "Re", "space_group": "P6_3/mmc", "property": "the elastic constants, and the bulk, shear and Young's moduli, in a hybrid", "method": {"name": "small strains in a hybrid, starting from the crystal as relaxed in B3LYP", "program": "dft", "run_in": "B3LYP", "as_run": ["The DFT code strained the relaxed crystal in B3LYP. Its stresses are corrected for a coarse k-mesh by runs of r²SCAN. r²SCAN has next to no gap there, so that correction is rough. With unscreened exchange a metal's shear constants may be further off."], "in_general": "The crystal is strained slightly along each independent direction, in the hybrid that relaxed it and its own magnetic order. Each cell's atoms are relaxed on a coarse k-mesh, and r²SCAN's change of stress on a fine one corrects for that, except in a magnetic or correlated insulator, or where a strain nearly closes r²SCAN's gap. The moduli are Hill's means at 0 K. The DFT code relaxes the crystal and each strained cell's atoms, and gives the stresses. Our own scripts combine them and fit the constants."}, "caution": "Some of these results are doubtful; see the notes after them.", "structure": {"cell": {"a": 2.783, "c": 4.488}, "sites": [["Re", "2c", "1/3", "2/3", 0.25]], "relaxed_in": "B3LYP", "starting_structure": "a measured one from the Crystallography Open Database"}, "values": {"bulk_modulus_in_GPa": 364, "shear_modulus_in_GPa": 174, "Young's_modulus_in_GPa": 449}, "notes_on_the_results": {"notes": ["The DFT code strained the relaxed crystal in B3LYP. Its stresses are corrected for a coarse k-mesh by runs of r²SCAN. r²SCAN has next to no gap there, so that correction is rough. With unscreened exchange a metal's shear constants may be further off.", "Elastic constants in GPa (atoms relaxed under strains of about 2%, x along a and y in the plane of a and b): C₁₁ = 647, C₁₂ = 245, C₁₃ = 203, C₃₃ = 681, C₄₄ = 127.", "A polycrystal, by Hill's mean: bulk modulus 364 GPa, shear modulus 174 GPa, Young's modulus 449 GPa, Poisson's ratio 0.29.", "With 2,560 k-points on the coarse mesh in place of 1,764, the bulk and shear moduli are 364 and 175 GPa, and single strains' stiffnesses move by up to 2%.", "Held at the hybrid's lattice and not its own, and with its atoms relaxed, r²SCAN gives a bulk modulus of 347 GPa and a shear modulus of 166 GPa."], "on_the_method": {"caveats": ["With 2,560 k-points on the coarse mesh in place of 1,764, the bulk and shear moduli are 364 and 175 GPa, and single strains' stiffnesses move by up to 2%."]}}, "run_times": {"this_calculation": ["r²SCAN relaxation in a fixed cell for the elastic constants, 5 runs (2 atoms, 15,138 k-points): from 3 s (1 step) to 79 s (11 steps) on 16 vCPUs (AMD EPYC), summing to 2.5 min.", "B3LYP relaxation in a fixed cell for the elastic constants, 4 runs (2 atoms, 1,764 k-points): from 24 s (1 step) to 5.7 min (6 steps) on 16 vCPUs, summing to 12 min.", "r²SCAN single point for the elastic constants, 10 runs (2 atoms): from 2 s (1,764 k-points) to 11 s (15,138 k-points) on 4 vCPUs, summing to 51 s.", "r²SCAN single point for the elastic constants, 2 runs (2 atoms, 15,138 k-points): 8 to 13 s each on 16 vCPUs (AMD EPYC).", "B3LYP single point for the elastic constants, 4 runs (2 atoms, 2,560 k-points): 50 s to 2.7 min each on 16 vCPUs (AMD EPYC), summing to 6.5 min.", "Together these used 5.8 vCPU-hours."]}}